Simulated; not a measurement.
{"formula": "SmCr2B6", "space_group": "Immm", "property": "magnetic moments under pressure", "method": {"name": "r²SCAN, from cells of slightly less and more volume with the shape and atoms relaxed, at 0 K", "program": "our DFT code", "known_error": "In our tests of r²SCAN on three strongly magnetic metals, the net moment's fall with pressure was within 12% of the measured one in two of them, but three times too small in YFe₂, and in 29 crystals whose d ln m/d ln V was 1 or more, another meta-GGA found no magnetic order in half, and typically differed by a factor of two in the rest; none of those tests used our PAW files with 4f in the core."}, "notes": ["Those differ slightly, which adds to the error of any difference between the runs, and can by itself fail a check.", "The remaining notes are on the crystal's structure and ground state.", "Sm is calculated as trivalent, with its 4f electrons held in the core, so their moment and levels are left out. Its PAW file is pslibrary's, regenerated with an added f projector that was set by agreement with VASP.", "r²SCAN puts the magnetic metals Cr, Fe and Co too low in energy beside many of their compounds, so one that has been made can seem unstable, most of all where that element is among its competing phases.", "r²SCAN can give a metal moments that are too large, or that the real one lacks, and can choose the wrong order."], "structure": {"cell": {"a": 3.101, "b": 6.564, "c": 8.288}, "sites": [["Sm", "2a", 0, 0, 0], ["Cr", "4j", 0.5, 0, 0.3454], ["B", "4h", 0, 0.14, 0.5], ["B", "8l", 0, 0.2357, 0.3029]], "relaxed_in": "r²SCAN", "starting_structure": "a calculated one from the Materials Project"}, "values": {"log_moment_slope_with_log_volume": 5.75, "hydrostatic_bulk_modulus_GPa": 202}, "ground_state": {"method": "r²SCAN", "program": "our DFT code", "energy_above_hull_meV_per_atom": 13, "magnetic_order_without_4f_moments": "antiferromagnetic"}, "notes_on_the_results": {"notes": ["With 2% less and more volume (steps of 0.02 in ln V), and the shape and atoms relaxed, in the same magnetic order, the pressure changes by +4.20 and −3.87 GPa, which is a bulk modulus of 202 GPa. Each 1% of volume changes a by 0.37%, b by 0.39% and c by 0.24%.", "The integral of the spin density's size, which is 0.32 μB per atom, changes by −11.97% when squeezed and by +11.04% when stretched, so d ln m/d ln V is 5.75."]}, "run_times": {"this_property": ["Our DFT code, r²SCAN relaxation in a fixed cell, 6 runs (18 atoms, 504 k-points, spin-polarised): from 43 s (3 steps) to 92 s (4 steps) on 16 vCPUs (AMD EPYC), summing to 5.9 min.", "Our DFT code, r²SCAN relaxation in a fixed cell (18 atoms, 504 k-points, spin-polarised, 6 steps): 3.4 min on 16 vCPUs (AMD EPYC).", "Together these used 2.5 vCPU-hours."]}}